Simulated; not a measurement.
{"title": "The resistivity that dilute C adds to ScSi", "method": "Plane-wave PAW DFT in our DFT code, at 570 eV with a Fermi–Dirac smearing of 0.1 eV. In a small cell of 64 sites, r²SCAN relaxed each defect from one or more shaken starts with no symmetry, and the lowest end was searched for lower electronic and magnetic states in each functional but LAK, which is run without spin, and only where r²SCAN finds no moment. A moment that gains under 0.01 eV is dropped. That form, and up to two within 0.2 eV of it, were then relaxed with their symmetry held in a large cell of 192 sites at the crystal's own lattice, which chose between them. The resistivity is that of a lone defect in the infinite metal, to all orders in the large cell's self-consistent potential (on 3×3×3 k-points), and is averaged over its equivalent sites and orientations. One at.% is one defect for each 100 of the crystal's atoms. At the Sc site, a separate search in that small cell began with the guest in holes beside the empty site, or in the place of an unlike neighbour that had moved onto it. A few of its lowest new ends were further starts, and were ranked in the large cell too. One is taken if it's lower by about 0.02 eV or more. At the Sc site, a lower form of another sort, with the guest well off that site or a host atom off its own, is given separately, as a pair. Its gain is from the final runs, while the energies of the next lowest ends are the relaxations', so the two can differ. PBEsol, RPBE and LAK take the same structure, scaled to their own volume of the crystal. It's the cold, dilute limit, with no phonons, clusters or Kondo effect, and with no spin–orbit coupling unless that is named.", "our tests": "In our r²SCAN tests on about ten symmetric defects in six good metals, a denser mesh or a smearing of 0.04 eV changed the resistivity by at most 2%, and a cell of half the size by at most 4% (or 5% for one very weak scatterer). On 28 impurities' places, about twice as many fresh starts of the same kinds found nothing lower by more than about 0.01 eV, but other kinds of start often did. The functionals' spread is no bound on the error. Every guest between the sites also had a separate search, which began with it in a host atom's place. That found a lower form for about one in twelve, all in compounds, and their records give that form or tell of it. About half of all the guests between the sites also had a wider search in VASP, which led to a form lower than ours for about 4% of them, so some of the rest probably have one too. Where H, B, C, N, O, F, P, S, Cl or Ar stands for a host atom, it was also searched from farther off that site. That found a lower form or pair at about one site in five, as their records say. Other guests had that search only in a few roomy hosts. About 600 of the searched sites also had a wider search in VASP, which led to a still lower form or pair at about 4% of them, so some of the rest probably have one too.", "lab check": "This method passed its lab check on elemental metals. The main method differed from the measured residual resistivities of 67 solutes and vacancies, in 12 elemental metals, by 30% on average, where our limit for passing is 35%. The 6 vacancies were off by a factor of 1.6 on average (5 too high), and the 12 solutes in cobalt by a factor of 1.6 on average (11 too low). The worst was a magnetic solute, too low by a factor of 4.9 in r²SCAN, but within a quarter in three other functionals. The main method differed from 6 less certain values, among them Ru's only two, by a factor of 2.3 on average. We found no measurement for Rh, Ir or a compound.", "host": {"formula": "ScSi", "structure": "CrB type", "space group": "Cmcm (63)", "a, b and c in r²SCAN, Å": [3.99, 9.893, 3.665]}, "defects": [{"defect": "C between the sites", "the added resistivity in the dilute limit, in µΩ·cm per at.%, as a mean over directions": {"r²SCAN": 36.9, "PBEsol": 35.5, "RPBE": 36.9, "LAK": 35.7}, "the methods' range, as % of their mean": 4, "that resistivity along each axis, in r²SCAN": {"a": 55.2, "b": 46.1, "c": 9.52}, "that resistivity from the small cell, in r²SCAN": {"relaxed": 37.0}, "the relaxed defect, in r²SCAN": {"nearest atoms' distances from it, Å (and those of their sites in the perfect crystal)": ["2 Si at 2.02 (2.15)", "2 Sc at 2.17 (2.07)", "2 Sc at 2.32 (2.46)"], "largest move of a host atom, Å": 0.16, "swelling of the crystal at a fixed number of sites, Å³, from the stress": 4.9, "Bader charge, e": -2.25, "host atoms' median Bader charges, e": {"Sc": 1.47, "Si": -1.47}}, "search": {"starts": 7, "of which ended in this form": 2, "next lowest ends, in r²SCAN": [{"eV higher, in the small cell": 0.47, "nearest atoms": {"Si": 2, "Sc": 2}, "shortest distance, Å": 1.93}, {"eV higher, in the small cell": 1.49, "nearest atoms": {"Si": 3, "Sc": 1}, "shortest distance, Å": 1.81}]}}, {"defect": "C beside a vacancy on the Sc site", "the added resistivity in the dilute limit, in µΩ·cm per at.%, as a mean over directions": {"r²SCAN": 73.9, "PBEsol": 70.4, "RPBE": 73.1, "LAK": 71.4}, "the methods' range, as % of their mean": 5, "that resistivity along each axis, in r²SCAN": {"a": 122.0, "b": 82.0, "c": 18.2}, "that resistivity from the small cell, in r²SCAN": {"relaxed": 76.3, "with the host's atoms left on their sites": 77.4}, "the relaxed defect, in r²SCAN": {"nearest atoms' distances from it, Å (and those of their sites in the perfect crystal)": ["2 Si at 1.96 (2.17)", "1 Sc at 2.20 (2.11)", "2 Sc at 2.25 (2.44)"], "largest move of a host atom, Å": 0.26, "distance from the site's middle, Å": 2.05, "swelling of the crystal at a fixed number of sites, Å³, from the stress": 1.6, "Bader charge, e": -2.19, "host atoms' median Bader charges, e": {"Sc": 1.47, "Si": -1.47}}, "search": {"starts": 7, "of which ended in this form": 3, "next lowest ends, in r²SCAN": [{"eV higher, in the large cell": 0.0, "nearest atoms": {"Si": 2, "Sc": 3}, "shortest distance, Å": 1.96}, {"eV higher, in the large cell": 0.08, "nearest atoms": {"Si": 2, "Sc": 1}, "shortest distance, Å": 1.87}, {"eV higher, in the small cell": 0.64, "nearest atoms": {"Si": 3, "Sc": 1}, "shortest distance, Å": 1.94}]}, "doubts": ["Some of these results are doubtful; see the notes after them."], "notes_on_the_results": {"doubts": ["In r²SCAN it's only metastable, since the same atoms are 0.12 eV lower as a pair: C in a hole 3.0 Å from a vacancy on the Sc site.", "Another form lies within 0.04 eV, and may be the real one."]}}, {"defect": "C on the Si site", "the added resistivity in the dilute limit, in µΩ·cm per at.%, as a mean over directions": {"r²SCAN": 10.8, "PBEsol": 9.47, "RPBE": 10.2, "LAK": 10.7}, "the methods' range, as % of their mean": 13, "that resistivity along each axis, in r²SCAN": {"a": 16.5, "b": 12.1, "c": 3.66}, "that resistivity from the small cell, in r²SCAN": {"relaxed": 10.5, "with the host's atoms left on their sites": 8.83}, "the relaxed defect, in r²SCAN": {"nearest atoms' distances from it, Å (and those of their sites in the perfect crystal)": ["2 Si at 2.07 (2.26)"], "largest move of a host atom, Å": 0.2, "distance from the site's middle, Å": 0.27, "swelling of the crystal at a fixed number of sites, Å³, from the stress": -14.7, "Bader charge, e": -2.27, "host atoms' median Bader charges, e": {"Sc": 1.47, "Si": -1.47}}, "search": {"starts": 6, "of which ended in this form": 6}}], "lower pairs": [{"defect": "C in a hole 3.0 Å from a vacancy on the Sc site", "the added resistivity in the dilute limit, in µΩ·cm per at.%, as a mean over directions": {"r²SCAN": 68.7, "PBEsol": 63.8, "RPBE": 67.2, "LAK": 67.2}, "the methods' range, as % of their mean": 7, "its energy less that of C beside a vacancy on the Sc site, which has the same atoms, eV": {"r²SCAN": -0.12, "PBEsol": -0.1, "RPBE": -0.08}, "that resistivity along each axis, in r²SCAN": {"a": 115.0, "b": 73.8, "c": 17.0}, "that resistivity from the small cell, in r²SCAN": {"relaxed": 67.7, "with the host's atoms left on their sites": 70.6}, "the relaxed defect, in r²SCAN": {"nearest atoms' distances from it, Å (and those of their sites in the perfect crystal)": ["2 Si at 1.95 (2.17)", "2 Sc at 2.12 (1.85)"], "largest move of a host atom, Å": 0.28, "distance from the site's middle, Å": 3.01, "swelling of the crystal at a fixed number of sites, Å³, from the stress": 2.0, "Bader charge, e": -2.35, "host atoms' median Bader charges, e": {"Sc": 1.47, "Si": -1.47}}, "search": {"starts": 7, "of which ended in this form": 1, "next lowest ends, in r²SCAN": [{"eV higher, in the large cell": 0.13, "nearest atoms": {"Si": 2, "Sc": 3}, "shortest distance, Å": 1.96}]}, "doubts": ["Some of these results are doubtful; see the notes after them."], "notes_on_the_results": {"doubts": ["In r²SCAN it lies 0.4 eV above two separate defects, C between the sites and a vacancy on the Sc site, so it's probably only metastable against parting into those."]}}], "where it sits": {"about": "Each place's energy over the lowest one's, in eV, with any host atom that it replaces returned to the crystal. Vibrations are left out, and this doesn't say how much dissolves. The energies depend on the host's chemical potentials, and are given at the two outer bounds, where one of its own point defects costs nothing. A compound that forms a second phase first can stop an eV or more short of either. A functional is left out if those defects lack it, or if in it they would form by themselves. A place that is lowest at both bounds is lowest at any composition, and otherwise these don't settle it.", "at the bound that is rich in Sc": {"between the sites": {"r²SCAN": 1.4, "PBEsol": 1.38, "RPBE": 1.24}, "beside a vacancy on the Sc site": {"r²SCAN": 6.12, "PBEsol": 6.22, "RPBE": 5.57}, "on the Si site": {"r²SCAN": 0.0, "PBEsol": 0.0, "RPBE": 0.0}, "in a hole 3.0 Å from a vacancy on the Sc site": {"r²SCAN": 6.0, "PBEsol": 6.12, "RPBE": 5.49}}, "at the bound that is rich in Si": {"between the sites": {"r²SCAN": 0.0, "PBEsol": 0.0, "RPBE": 0.0}, "beside a vacancy on the Sc site": {"r²SCAN": 1.14, "PBEsol": 1.43, "RPBE": 1.07}, "on the Si site": {"r²SCAN": 2.19, "PBEsol": 2.02, "RPBE": 2.01}, "in a hole 3.0 Å from a vacancy on the Sc site": {"r²SCAN": 1.02, "PBEsol": 1.34, "RPBE": 0.99}}, "halfway between those": {"between the sites": {"r²SCAN": 0.0, "PBEsol": 0.0, "RPBE": 0.0}, "beside a vacancy on the Sc site": {"r²SCAN": 2.93, "PBEsol": 3.14, "RPBE": 2.7}, "on the Si site": {"r²SCAN": 0.39, "PBEsol": 0.32, "RPBE": 0.39}, "in a hole 3.0 Å from a vacancy on the Sc site": {"r²SCAN": 2.81, "PBEsol": 3.04, "RPBE": 2.62}}}, "series": ["The resistivity of C between the sites in conductors for wiring", "The resistivity of foreign atoms between the sites of ScSi", "The resistivity of C in place of an atom in conductors for wiring", "The resistivity of foreign atoms on the Sc site of ScSi", "The resistivity of foreign atoms on the Si site of ScSi", "The resistivity of C paired with a vacancy or a displaced atom in conductors for wiring"], "structures, in r²SCAN": {"crystal": {"primitive vectors, Å": [[0.0, 0.0, -3.6655], [-3.9902, 0.0, 0.0], [-1.9951, 4.9464, 0.0]], "atoms, Å": ["Sc -1.9951 3.5712 -2.7491", "Sc -3.9902 1.3752 -0.9164", "Si -1.9951 0.7974 -2.7491", "Si -3.9902 4.149 -0.9164"], "supercell, in primitive vectors": [[0, -4, 0], [3, 1, 2], [-3, 1, 2]]}, "C between the sites": {"place in the crystal, Å": [-1.995, 1.925, -0.916], "nearest atoms, from there": ["C 0 0 0", "Si 0 -1.108 -1.687", "Si 0 -1.108 1.687", "Sc 2.111 -0.509 0", "Sc -2.111 -0.509 0", "Sc 0 1.603 -1.674", "Sc 0 1.603 1.674", "Si 0 -2.85 0", "Si 2.09 2.32 0", "Si -2.09 2.32 0", "Sc 1.962 -0.557 -3.62", "Sc -1.962 -0.557 -3.62", "Sc 1.962 -0.557 3.62", "Sc -1.962 -0.557 3.62", "Sc 1.989 -3.285 1.827", "Sc -1.989 -3.285 1.827", "Sc 1.989 -3.285 -1.827", "Sc -1.989 -3.285 -1.827", "Sc 0 4.4 0", "Si -4.021 -1.141 -1.853", "Si 4.021 -1.141 -1.853", "Si -4.021 -1.141 1.853", "Si 4.021 -1.141 1.853", "Si 0 -2.746 3.678", "Si 0 -2.746 -3.678"]}, "C beside a vacancy on the Sc site": {"place in the crystal, Å": [-1.995, 3.571, -2.749], "nearest atoms, from there": ["C 1.965 -0.588 0", "Si 1.886 0.545 -1.595", "Si 1.886 0.545 1.595", "Si -1.932 0.598 -1.796", "Si -1.932 0.598 1.796", "Si -0.09 -2.894 0", "Si -1.996 2.177 0", "Si 2.006 2.323 0", "Sc 0.007 2.73 1.827", "Sc 0.007 2.73 -1.827", "Sc 1.959 -2.125 -1.64", "Sc 1.959 -2.125 1.64", "Sc -2.006 -2.196 -1.826", "Sc -2.006 -2.196 1.826", "Sc 0.036 0.008 -3.643", "Sc 0.036 0.008 3.643", "Sc -4.007 0.01 0", "Sc 4.087 -0.016 0", "Si 0.005 -2.768 -3.624", "Si 0.005 -2.768 3.624", "Si -2.002 2.166 3.655", "Si -2.002 2.166 -3.655", "Si 1.992 2.198 3.674", "Si 1.992 2.198 -3.674", "Si -0.016 -4.403 1.834", "Si -0.016 -4.403 -1.834", "Si -3.992 -2.768 0"]}, "C on the Si site": {"place in the crystal, Å": [-1.995, 0.797, -2.749], "nearest atoms, from there": ["C 0 -0.27 0", "Si 0 -1.496 1.662", "Si 0 -1.496 -1.662", "Sc 1.918 0.558 -1.718", "Sc -1.918 0.558 -1.718", "Sc 1.918 0.558 1.718", "Sc -1.918 0.558 1.718", "Sc 0 2.689 0", "Sc 2.015 -2.192 0", "Sc -2.015 -2.192 0", "Si 0 0.028 -3.61", "Si 0 0.028 3.61", "Si -3.989 -0.001 0", "Si 3.989 -0.001 0", "Si 1.984 3.331 -1.825", "Si -1.984 3.331 -1.825", "Si 1.984 3.331 1.825", "Si -1.984 3.331 1.825", "Sc 0 2.775 -3.66", "Sc 0 2.775 3.66", "Sc 1.975 -2.154 3.602", "Sc -1.975 -2.154 3.602", "Sc 1.975 -2.154 -3.602", "Sc -1.975 -2.154 -3.602"]}, "C in a hole 3.0 Å from a vacancy on the Sc site": {"place of the site that lost its atom, Å": [-1.995, 3.571, -2.749], "nearest atoms, from there": ["Si 1.925 0.605 -1.841", "Si -1.925 0.605 -1.841", "Si 1.925 0.605 1.841", "Si -1.925 0.605 1.841", "Si 0 -2.795 0", "Si 1.756 2.175 0", "Si -1.756 2.175 0", "C 0 3.013 0", "Sc 1.976 -2.188 -1.832", "Sc -1.976 -2.188 -1.832", "Sc 1.976 -2.188 1.832", "Sc -1.976 -2.188 1.832", "Sc 0 2.784 2.109", "Sc 0 2.784 -2.109", "Sc 0 -0.015 -3.735", "Sc 0 -0.015 3.735", "Sc -3.97 0.002 0", "Sc 3.97 0.002 0", "Si 0 -2.774 -3.664", "Si 0 -2.774 3.664", "Si 0 -4.37 1.83", "Si 0 -4.37 -1.83", "Si 2.045 2.148 3.727", "Si -2.045 2.148 3.727", "Si 2.045 2.148 -3.727", "Si -2.045 2.148 -3.727", "Sc 1.868 4.885 0", "Sc -1.868 4.885 0", "Si 0 5.595 1.923", "Si 0 5.595 -1.923"]}}, "run_times": ["r²SCAN relaxation of the perfect crystal in our DFT code (4 atoms): 29 s on 8 vCPUs (AMD EPYC).", "r²SCAN relaxations from several starts, without symmetry, in our DFT code, 5 runs (64 to 65 atoms): 300 to 2,031 s each on 16 vCPUs (AMD EPYC, Intel Xeon, Intel Xeon 6975P-C).", "r²SCAN search for lower electronic states in our DFT code, 4 runs (64 to 65 atoms): 226 to 615 s each on 16 vCPUs (AMD EPYC, Intel Xeon, Intel Xeon 6975P-C).", "PBEsol stresses of the perfect crystal, for its volume, in our DFT code (4 atoms): 46 s on 8 vCPUs (AMD EPYC).", "PBEsol search for lower electronic states in our DFT code, 4 runs (64 to 65 atoms): 169 to 292 s each on 16 vCPUs (AMD EPYC, Intel Xeon 6975P-C).", "RPBE stresses of the perfect crystal, for its volume, in our DFT code (4 atoms): 41 s on 8 vCPUs (AMD EPYC).", "RPBE search for lower electronic states in our DFT code, 4 runs (64 to 65 atoms): 183 to 294 s each on 16 vCPUs (AMD EPYC, Intel Xeon).", "r²SCAN relaxation in our DFT code, 6 runs (192 to 193 atoms): 336 to 1,134 s each on 16 vCPUs (AMD EPYC, Intel Xeon).", "r²SCAN residual resistivity in our DFT code, 11 runs (64 to 193 atoms): 119 to 706 s each on 16 vCPUs (AMD EPYC, Intel Xeon).", "PBEsol residual resistivity in our DFT code, 4 runs (192 to 193 atoms): 274 to 626 s each on 16 vCPUs (AMD EPYC, Intel Xeon, Intel Xeon 6975P-C, Intel Xeon Platinum 8488C).", "RPBE residual resistivity in our DFT code, 4 runs (192 to 193 atoms): 310 to 520 s each on 16 vCPUs (AMD EPYC, AMD EPYC 9755, AMD EPYC 9R45).", "LAK stresses of the perfect crystal, for its volume, in our DFT code (4 atoms): 47 s on 8 vCPUs (AMD EPYC).", "LAK residual resistivity in our DFT code, 3 runs (192 to 193 atoms): 320 to 1,226 s each on 16 vCPUs (AMD EPYC, Intel Xeon).", "r²SCAN single point on the perfect supercell in our DFT code, 2 runs (64 to 192 atoms): 16 to 95 s each on 16 vCPUs (AMD EPYC, Intel Xeon).", "PBEsol single point on the perfect supercell in our DFT code (192 atoms): 55 s on 16 vCPUs (Intel Xeon 6975P-C).", "RPBE single point on the perfect supercell in our DFT code (192 atoms): 65 s on 16 vCPUs (Intel Xeon 6975P-C).", "r²SCAN stresses of the perfect crystal, for its volume, in our DFT code (4 atoms): 31 s on 8 vCPUs (AMD EPYC).", "LAK residual resistivity in our DFT code, in which at least one calculation stopped for want of memory: 547 s on 16 vCPUs (Intel Xeon).", "LAK residual resistivity in our DFT code (192 atoms): 26 s on one H100."]}